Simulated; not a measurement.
{"formula": "SrZn2Bi2", "space_group": "Fmmm", "property": "electric field gradients and quadrupole couplings", "method": {"name": "r²SCAN+rVV10", "program": "dft", "known_error": "In our tests on 74 crystals, 83 quadrupole couplings of various elements lay typically 10% from the measured ones, and within 25% four times in five, though small ones can be far off."}, "notes": ["The gradients are for atoms at rest. Vzz is the tensor's principal value of largest size. A coupling is the size of eQVzz/h, for the isotope's tabulated quadrupole moment Q (Stone, IAEA, INDC(NDS)-0833, 2021, and for Bi arXiv:2503.19488). The gradients are calculated with harder PAW data than usual, which can change the gradients at elements other than Bi by about a tenth.", "Spin–orbit coupling is left out, which can move the gradients at and beside Bi. In our tests it moved some heavy elements' by next to nothing, and Bi's in Bi₂Se₃ by over half."], "caution": "Some of these results are doubtful; see the notes after them.", "values": {"sites": {"Sr": {"Vzz_1e21_V_per_m2": -0.55, "asymmetry": 0.65, "isotope": "87Sr", "quadrupole_coupling_size_MHz": 4.05, "highest_NQR_line_MHz": 0.651}, "Zn": {"Vzz_1e21_V_per_m2": -5.72, "asymmetry": 0.0, "isotope": "67Zn", "quadrupole_coupling_size_MHz": 16.9, "highest_NQR_line_MHz": 5.06}, "Bi": {"Vzz_1e21_V_per_m2": -52.5, "asymmetry": 0.04, "Vzz_axis": "along c", "isotope": "209Bi", "quadrupole_coupling_size_MHz": 536, "highest_NQR_line_MHz": 89.3}}}, "structure": {"cell": {"a": 7.045, "b": 7.109, "c": 10.717}, "sites": [["Sr", "4a", 0, 0, 0], ["Zn", "8i", 0, 0, 0.3892], ["Bi", "8f", 0.25, 0.25, 0.25]], "relaxed_in": "r²SCAN+rVV10", "starting_structure": "a calculated one from the Alexandria database"}, "ground_state": {"method": "r²SCAN+rVV10", "program": "dft", "energy_above_hull_meV_per_atom": 118, "magnetic_order": "none"}, "notes_on_the_results": {"notes": ["By Löwdin's projections, Bi's p orbital along the axis of Vzz holds 1.45 electrons, and the two across it 1.20 each on average. These counts move charge from anions to cations, so they compare only between sites with like neighbours, and to about 0.03 electron. In our tests such counts followed large changes of a gradient, but not always those of about 10%.", "At Sr and Zn, a coarser mesh of k-points may change the gradient by up to a quarter, or by 0.04 × 10²¹ V/m² where it is small.", "The remaining notes are on the crystal's structure and ground state.", "The crystal's structure is within 0.1 Å of space group I4/mmm.", "Another structure of this formula, one built by analogy with a form of SrZn₂Sb₂, in space group P-3m1, lies 61 meV per atom below the crystal."]}, "run_times": {"this_property": ["r²SCAN+rVV10 single point with electric field gradients, 2 runs (5 atoms, 800 eV cutoff): 39 s (1,440 k-points) and 44 s (3,200 k-points) on 16 vCPUs (Intel Xeon).", "r²SCAN+rVV10 single point (5 atoms, 720 k-points): 24 s on 4 vCPUs (Intel Xeon).", "Together these used 24 vCPU-minutes."]}}